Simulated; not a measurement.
{"step": "HCOOH* + Cl* → HCOO* + HCl*", "face": "Mo(111)", "about": "Part of a network of reactions for the thermal atomic layer deposition of Mo on itself. The slab was cut from the crystal at rev-vdW-DF2's lattice (a = 3.149 Å), and is 9.7 Å thick, with its lowest 50% of atoms held. In rev-vdW-DF2 its surface energy is 8% above that of the lowest face that was tried, (110). In rev-vdW-DF2's tests of this slab with Cl, CO and an adatom, a finer k-mesh than the energies' moved an energy of adsorption by up to 0.03 eV (1.5%), a wider cell (where the site was the same) by 0.010 eV (0.6%), and more held layers by 0.06 eV (3.7%), where the percentages are of those energies' mean size.", "method": "Plane-wave PAW DFT in our DFT code. rev-vdW-DF2 made the structures and vibrations, from starts that learned potentials proposed, and r²SCAN+rVV10, optB88-vdW and RPBE are single points on those structures. optB88-vdW is close kin to rev-vdW-DF2, so their agreement shows little, and RPBE has no dispersion, so it binds large fragments too weakly. A star marks what is adsorbed. Each fragment is alone in its cell on a clean face, where a film that grows is crowded and rough. Energies are electronic, with no zero-point energy unless they say so. The slab is Mo84, with its lowest 42 atoms held, in a cell of 1.20 nm² by 27.5 Å, with a dipole correction. Its k-mesh is 2×2 shifted for structures and 3×3 shifted for energies, which are extrapolated from a Gaussian smearing of 0.2 eV. Each energy had a search for lower electronic states. rev-vdW-DF2's also tested for a magnet, and the other methods have spin only where it found one. Wavenumbers are with the slab held still, so by the reduced mass the stretch of a bond to one of its atoms is too low, by up to about half where that atom is much the lighter. Reactants and products are each at their lowest found, and apart, from runs that aren't among those timed here. Atoms count as bonded within 1.22 times the sum of their covalent radii plus 0.1 Å, and hollows of different stacking aren't told apart.", "search": "The learned potential PET-MAD began 18 scans and 40 guesses with the bonds half made, and refined the lowest, which it also tried at 24 other places. Another learned potential climbed from 32 copies of the lowest tops. DFT tried 1 of the lowest paths, and a lower one may exist. Moves between sites and conformers are taken to be faster than the step. One calculator jumped between all these structures, which is the likely cause of any warning on its trajectory's energy.", "known_errors": ["Against 15 barriers of small molecules on Ru, Rh, Ir and NiAl, derived from measurements (three are those of functionals that match molecular beams, one of them RPBE), the mean absolute error was 0.41 eV (46% of the mean size) in rev-vdW-DF2, 0.50 (55%) in r²SCAN+rVV10, 0.35 (39%) in optB88-vdW and 0.16 (18%) in RPBE. On average rev-vdW-DF2 put the 7 from the gas 0.56 eV (77%) too low, the 5 splittings on the surface 0.29 eV (31%) too low and the 3 recombinations 0.28 eV (22%) too high. In rev-vdW-DF2, 29 differences between them of over 0.2 eV (0.87 on average) were 58% off, and 86% had the right sign. So rev-vdW-DF2 missed our pass mark (0.2 eV and 25%, with differences under 50% off and 85% right in sign). RPBE met it. Trends between faces are barely tested. No measured case had a halogen, a precursor or a large ligand, or was on Mo or a silicide.", "A random 162 steps were searched again on PET-MAD alone, about three times as hard and from another seed. In rev-vdW-DF2 its top was over 0.1 eV lower (about 14% of a typical barrier) in 24, and that much higher in 11. Only 10 of the lower ones were converged saddles that lead to the products, and those were at most 0.5 eV lower.", "As a test of the program alone, VASP made r²SCAN+rVV10 single points on the same structures for 1099 steps of smaller fragments without spin. Its barriers differed from our DFT code's by a mean 0.004 eV (0.6% of their mean size), and by at most 0.03."], "outcome": "On the lowest proposed path DFT found no saddle, and its products relaxed straight back to the reactants. The path may rise further, so the barrier is a lower bound for it. The top is no stationary point: DFT relaxed it with its reacting coordinates held where PET-MAD's path was highest, and with springs on any other bond within the adsorbate that was about to part.", "top_above_the_reactants_eV": {"rev-vdW-DF2": 1.11, "r²SCAN+rVV10": 1.21, "optB88-vdW": 1.1, "RPBE": 1.07, "range": "0.14 eV, 12% of their mean size (0.11 eV without RPBE)"}, "rates": {"about": "By transition-state theory, at kT/h over the highest in free energy of the top and the two sides, with no tunnelling, diffusion or count of equivalent paths. Where two fragments meet, a constant is per site, and is to be multiplied by both coverages. The adsorbate's atoms vibrate harmonically on a rigid slab, with imaginary modes and those under 50 cm⁻¹ raised to that, which understates the entropy of what is loosely bound.", "°C": [200, 300, 400], "forward": {"rev-vdW-DF2_zero_point_change_to_the_top_eV": -0.06, "rev-vdW-DF2_prefactor_over_the_top_at_300_°C_per_s": "2.0e+12", "log10_rate_constant_per_s": {"rev-vdW-DF2": [1.1, 3.0, 4.4], "r²SCAN+rVV10": [0.1, 2.2, 3.7], "optB88-vdW": [1.2, 3.2, 4.5], "RPBE": [1.6, 3.4, 4.7], "range": [1.5, 1.2, 1.0], "range_without_RPBE": [1.1, 1.0, 0.8]}}}, "in_rev-vdW-DF2": {"apart": {"HCOOH*": "O to 1 Mo (×2); C to 2 Mo", "Cl*": "Cl to 3 Mo", "HCOO*": "O to 2 Mo; O to 1 Mo"}, "along_the_path": {"before": {"eV_against_the_top_on_the_structures_mesh": -0.51, "parting_O4–H5_Å": 1.0, "forming_H5–Cl6_Å": 2.12, "bonded": "O to 2 Mo; C to 1 Mo; O to 1 Mo; Cl to 1 Mo"}, "top": {"eV_against_the_top_on_the_structures_mesh": 0.0, "parting_O4–H5_Å": 1.5, "forming_H5–Cl6_Å": 1.39, "bonded": "O to 2 Mo; O to 1 Mo; Cl to 1 Mo"}}, "at_the_top": {"bonds_to_the_slab_Å": {"O1–Mo(s)": [2.23, 2.28], "O4–Mo(s)": [2.24], "Cl6–Mo(s)": [2.67]}, "own_bonds_Å": {"O1–C2": 1.28, "C2–H3": 1.1, "C2–O4": 1.28, "H5–Cl6": 1.39}, "bader_charge_e": -0.86, "bader_charges_e": {"O1": -1.21, "C2": 1.47, "H3": 0.09, "O4": -1.17, "H5": 0.43, "Cl6": -0.48}, "work_function_eV": {"clean": 4.27, "with_it": 3.94}, "d_band_centre_of_the_bonded_atoms_when_clean_eV": -0.12, "largest_move_of_a_slab_atom_Å": 0.11, "wavenumbers_cm-1": "30 57 81 140 161 210 234 279 316 712 765 834 875 1183 1317 1379 1691 3000", "structure_Å": "O1 0.00 0.00 1.42; C2 0.96 0.41 2.17; H3 1.23 -0.20 3.05; O4 1.61 1.49 1.94; H5 3.03 1.19 2.32; Cl6 4.30 0.69 2.53; Mo(s) -0.37 0.74 -0.65; Mo(s) 0.50 -1.74 0.04; Mo(s) 1.38 2.71 0.08; Mo(s) 4.70 -0.24 0.06"}}, "notes": ["HCl* has no energy, as it relaxed to Cl* + H*."], "doubts": ["Some of these results are doubtful; see the notes after them."], "notes_on_the_results": {"doubts": ["No minimum was found for HCl on this face, so the barrier leaves out the products. With HCl as a gas they lie 1.63 eV above the reactants in rev-vdW-DF2, and 0.51 eV above this top, so freeing it takes at least that much more."]}, "run_times": ["a search for a fragment's poses with the learned potential PET-MAD (89 atoms): 420 s on 16 vCPUs (AMD EPYC).", "a search for a step's saddles with the learned potential PET-MAD (90 atoms): 3,388 s on 16 vCPUs (Intel Xeon).", "rev-vdW-DF2 search for a saddle and its ends in our DFT code, with the learned potential PET-MAD choosing the steps (90 atoms): 4,182 s on 16 vCPUs (Intel Xeon).", "rev-vdW-DF2 relaxation of a slab in our DFT code (84 atoms): 71 s on 16 vCPUs (Intel Xeon).", "rev-vdW-DF2 single point on a slab in our DFT code, with a search for lower electronic states, 3 runs (84 to 90 atoms): 73 to 4,096 s each on 16 vCPUs (AMD EPYC, Intel Xeon).", "r²SCAN+rVV10 single point on a slab in our DFT code, with a search for lower electronic states, 2 runs (84 to 90 atoms): 220 to 443 s each on 16 vCPUs (AMD EPYC).", "optB88-vdW single point on a slab in our DFT code, with a search for lower electronic states, 2 runs (84 to 90 atoms): 70 to 89 s each on 16 vCPUs (AMD EPYC).", "RPBE single point on a slab in our DFT code, with a search for lower electronic states, 2 runs (84 to 90 atoms): 80 to 81 s each on 16 vCPUs (AMD EPYC).", "searches for saddles and their ends with a learned potential, and not DFT (90 atoms): 41 s on one shared H100.", "rev-vdW-DF2 force constants of an adsorbate by finite differences in our DFT code (90 atoms): 976 s on 16 vCPUs (AMD EPYC)."]}